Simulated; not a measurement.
{"formula": "PdTi4S8", "space_group": "C2/m", "property": "band gap", "method": {"name": "HSE06, without phonons or spin–orbit coupling", "program": "dft", "known_error": "In our tests HSE06 closed several narrow gaps, of up to 0.3 eV, and an optical one of 0.75 eV. A zero can also be false where the real crystal has a lower symmetry."}, "notes": ["The calculation keeps the crystal's symmetry, so it could miss a gap that needs orbitals or charges to order, or atoms to pair."], "values": {"band_gap_eV": 0.0}, "structure": {"cell": {"a": 11.853, "b": 6.877, "c": 8.294, "beta": 134.64}, "sites": [["Pd", "2a", 0, 0, 0], ["Ti", "4h", 0, 0.2556, 0.5], ["Ti", "4i", 0.2576, 0, 0.5141], ["S", "4i", 0.0318, 0, 0.7334], ["S", "4i", 0.4628, 0, 0.2572], ["S", "8j", 0.215, 0.2494, 0.2591]], "relaxed_in": "r²SCAN", "starting_structure": "a calculated one, made by putting other elements into a structure from the Materials Project or the Crystallography Open Database and relaxing it with the learned potential PET-OMat"}, "ground_state": {"method": "r²SCAN", "program": "dft", "energy_above_hull_meV_per_atom": 0, "band_gap_eV": 0.0, "magnetic_order": "none"}, "run_times": {"this_property": ["HSE06 single point with band energies (13 atoms, 4×4×4 k-mesh, bands at 4 k-points): 2.1 min on 16 vCPUs (AMD EPYC).", "HSE06 single point (13 atoms, 4×4×4 k-mesh): 77 s on 16 vCPUs (AMD EPYC).", "Together these used 54 vCPU-minutes."]}}